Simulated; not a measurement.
{"formula": "Y3Al5O12", "space_group": "Ia-3d", "property": "a dopant's or impurity's charge states, levels and formation energy", "of": {"defect": "Re on Y's site"}, "series": ["Guests on Y's site in Y3Al5O12 (Ia-3d)", "Re on Y's site in different crystals"], "results": {"r²SCAN": {"method": {"name": "r²SCAN supercell at one k-point, searched from several starting structures in PBEsol, corrected for its size, and set against HSE06's band edges, with the energies of the states that are stable or nearly so from a larger supercell of 160 atoms", "program": "VASP 6.6.1 for the supercells and the alignment of the band edges, and our DFT code for the host's permittivities, gap in HSE06 and competing phases, with our own scripts for the search, the relaxations and the size correction", "known_error": "As it's run here, against 33 measured levels of 4d and 5d metals on a site (21 in Si or Ge), this method was 0.18 eV off on average, or 14% of the gap (35% at worst), and mostly too high, where guessing mid-gap is 26% off. Any that it didn't find in the gap (5) count as at its edge. That passed our mark. The tests of the method as it's run here weren't blind: the calculation, and our rules for which values count, were refined after results on those cases had been seen, though nothing was fitted to them. Formation energies were checked only for 8 interstitial 3d metals in Si, and were 0.43 eV (16%) from measured ones on average, and mostly too low.", "formation_energies": "They are VASP's, all lowered by 0.17 eV, which is our DFT code's difference from it on single points at a charge of +1, each with its own elements. That is because VASP's PAW files here are lighter. At a charge of +4 the shifted energy still lies about 0.36 eV above our DFT code's."}, "values": {"host_band_gap_in_HSE06_eV": 6.25, "stable_charges": [4, 3, 2, 1, 0, -1, -2], "transition_levels": [{"charges": "+4/+3", "above_valence_band_eV": 0.06, "below_conduction_band_eV": 6.2}, {"charges": "+3/+2", "above_valence_band_eV": 1.33, "below_conduction_band_eV": 4.92}, {"charges": "+2/+1", "above_valence_band_eV": 2.65, "below_conduction_band_eV": 3.6}, {"charges": "+1/0", "above_valence_band_eV": 3.96, "below_conduction_band_eV": 2.29}, {"charges": "0/-1", "above_valence_band_eV": 4.97, "below_conduction_band_eV": 1.28}, {"charges": "-1/-2", "above_valence_band_eV": 5.73, "below_conduction_band_eV": 0.53}], "formation_energy_with_fermi_level_at_valence_band_top_eV": {"+4": -4.49, "+3": -4.43, "+2": -3.11, "+1": -0.45, "0": 3.51, "-1": 8.48, "-2": 14.2, "-3": 20.87}, "formation_energy_with_fermi_level_in_mid_gap_eV": 2.67, "growth_for_these_energies": {"favours_the_defect": "most", "chemical_potentials_from_elements_at_0_K_eV": {"Re": 0.0, "Y": -6.38}, "in_equilibrium_with": ["elemental Re", "solid ReO₂ from the Materials Project", "solid Al₂O₃ from the Materials Project"]}, "unpaired_electrons": {"+4": 0, "+3": 1, "+2": 2, "+1": null, "0": null, "-1": 3, "-2": 2}, "capture_of_a_carrier": {"charge_before": 2, "captures": "electron", "zero_phonon_line_eV": 3.6, "relaxation_energy_eV": 0.83, "mean_phonon_energy_meV": 79, "huang_rhys_factor": 10.5, "classical_barrier_to_nonradiative_capture_eV": 2.32, "emission_peak_if_radiative_eV": 2.77, "emission_width_at_300_K_eV": 0.63}}, "bader_charges": {"method": "Bader's partition of r²SCAN's density in our DFT code, on VASP's structures and spins, in units of e. They are usually much smaller than formal charges.", "by_the_cell's_charge": {"+4": {"guest": 2.99, "atom_that_it_replaces": 2.25, "nearest_neighbours": [{"element": "O", "count": 8, "mean_charge": -1.36, "in_the_perfect_crystal": -1.64}]}, "+3": {"guest": 2.79, "atom_that_it_replaces": 2.25, "nearest_neighbours": [{"element": "O", "count": 8, "mean_charge": -1.42, "in_the_perfect_crystal": -1.64}]}, "+2": {"guest": 2.53, "atom_that_it_replaces": 2.25, "nearest_neighbours": [{"element": "O", "count": 8, "mean_charge": -1.48, "in_the_perfect_crystal": -1.64}]}, "+1": {"guest": 2.14, "atom_that_it_replaces": 2.25, "nearest_neighbours": [{"element": "O", "count": 8, "mean_charge": -1.53, "in_the_perfect_crystal": -1.64}]}, "0": {"guest": 1.71, "atom_that_it_replaces": 2.25, "nearest_neighbours": [{"element": "O", "count": 8, "mean_charge": -1.57, "in_the_perfect_crystal": -1.64}]}, "−1": {"guest": 1.3, "atom_that_it_replaces": 2.25, "nearest_neighbours": [{"element": "O", "count": 4, "mean_charge": -1.55, "in_the_perfect_crystal": -1.64}]}, "−2": {"guest": 0.87, "atom_that_it_replaces": 2.25, "nearest_neighbours": [{"element": "O", "count": 4, "mean_charge": -1.58, "in_the_perfect_crystal": -1.64}]}}}, "second_code": {"method": "Our DFT code repeated the stable states in r²SCAN as single points on VASP's structures and spins, with its own PAW files and its own energies of the elements. It then searched each for a lower electronic state, with the spin free and the atoms held. The structures, the band edges, any change in a larger supercell and any hydrogen-like estimate are taken from the first calculation, so those aren't checked.", "levels_above_valence_band": {"(+4/+3)": {"VASP_eV": 0.06, "dft_eV": 0.15, "difference_as_percent_of_the_gap": 1.6}, "(+3/+2)": {"VASP_eV": 1.33, "dft_eV": 1.46, "difference_as_percent_of_the_gap": 2.0}, "(+2/+1)": {"VASP_eV": 2.65, "dft_eV": 2.79, "difference_as_percent_of_the_gap": 2.2}, "(+1/0)": {"VASP_eV": 3.96, "dft_eV": 4.08, "difference_as_percent_of_the_gap": 2.0}, "(0/−1)": {"VASP_eV": 4.97, "dft_eV": 4.87, "difference_as_percent_of_the_gap": -1.6}, "(−1/−2)": {"VASP_eV": 5.73, "dft_eV": 5.75, "difference_as_percent_of_the_gap": 0.4}}, "formation_energy_from_the_elements_in_mid_gap": {"VASP_eV": 9.23, "dft_eV": 9.05, "difference_as_percent": -1.9}, "search_by_charge": {"+4": "It found no state more than 0.05 eV lower.", "+3": "It found no state more than 0.05 eV lower.", "+2": "It found no state more than 0.05 eV lower.", "+1": "It found no state more than 0.05 eV lower.", "0": "It found no state more than 0.05 eV lower.", "−1": "It found no state more than 0.05 eV lower.", "−2": "It found no state more than 0.05 eV lower."}}, "g0w0": {"method": "Our DFT code ran G₀W₀ from r²SCAN, without spin–orbit coupling, on the host's own cell, with a k-mesh of 2×2×2, and on the defect's closed shells, with the supercell's 80 sites and one k-point. A closed shell's quasiparticle gives the level with the atoms held, and our own code corrects that for the cell's size, taking its charge as a point. VASP's energy of the relaxation that follows is added where an electron leaves, and subtracted where one arrives. A level that takes several electrons at once is the mean of its steps. These levels weren't converged in the cell's size or checked against measurements, and a d or f level can depend strongly on the functional from which G₀W₀ starts.", "host's_gap_eV": 7.38, "levels": {"(+4/+3)": {"r²SCAN's_level_as_percent_of_HSE06's_gap": 1, "G₀W₀'s_level_above_its_valence_band_eV": 0.23, "as_percent_of_its_gap": 3, "steps": [{"from_charge": 4, "to_charge": 3, "G₀W₀'s_level_with_the_atoms_held_eV": 0.88, "r²SCAN's_relaxation_energy_eV": 0.71, "change_in_a_larger_supercell_eV": 0.06}]}, "(+1/0)": {"r²SCAN's_level_as_percent_of_HSE06's_gap": 63, "G₀W₀'s_level_above_its_valence_band_eV": 4.54, "as_percent_of_its_gap": 61, "steps": [{"from_charge": 0, "to_charge": 1, "G₀W₀'s_level_with_the_atoms_held_eV": 3.59, "r²SCAN's_relaxation_energy_eV": 0.92, "change_in_a_larger_supercell_eV": 0.02}]}}}}, "HSE06": {"method": {"name": "HSE06 supercell at one k-point, with the atoms relaxed from where r²SCAN left them after a search in PBEsol, and also from where the other hybrid did, and corrected for its size, with r²SCAN's changes of energy in a larger supercell of 160 atoms", "program": "Our DFT code, after the semilocal runs in VASP 6.6.1, with our own scripts for the search, the relaxations and the size correction", "known_error": "As it's run here, against 33 measured levels of 4d and 5d metals on a site (21 in Si or Ge), this method was 0.12 eV off on average, or 10% of the gap (32% at worst), and mostly too high, where guessing mid-gap is 26% off. Any that it didn't find in the gap (6) count as at its edge. That passed our mark. The tests of the method as it's run here weren't blind: the calculation, and our rules for which values count, were refined after results on those cases had been seen, though nothing was fitted to them."}, "values": {"host_band_gap_eV": 6.28, "stable_charges": [3, 2, 1, 0, -1, -2], "transition_levels": [{"charges": "+3/+2", "above_valence_band_eV": 1.29, "below_conduction_band_eV": 4.99}, {"charges": "+2/+1", "above_valence_band_eV": 2.56, "below_conduction_band_eV": 3.72}, {"charges": "+1/0", "above_valence_band_eV": 3.95, "below_conduction_band_eV": 2.33}, {"charges": "0/-1", "above_valence_band_eV": 4.82, "below_conduction_band_eV": 1.47}, {"charges": "-1/-2", "above_valence_band_eV": 5.78, "below_conduction_band_eV": 0.5}], "capture_of_a_carrier": {"charge_before": 2, "captures": "electron", "zero_phonon_line_eV": 3.72, "relaxation_energy_eV": 0.88, "mean_phonon_energy_meV": 81, "huang_rhys_factor": 10.9, "classical_barrier_to_nonradiative_capture_eV": 2.28, "emission_peak_if_radiative_eV": 2.84, "emission_width_at_300_K_eV": 0.66}}}, "DD-RSH-CAM": {"method": {"name": "DD-RSH-CAM supercell at one k-point, with the atoms relaxed from where r²SCAN left them after a search in PBEsol, and corrected for its size, with r²SCAN's changes of energy in a larger supercell of 160 atoms", "program": "Our DFT code, after the semilocal runs in VASP 6.6.1, with our own scripts for the search, the relaxations and the size correction", "known_error": "As it's run here, against 31 measured levels of 4d and 5d metals on a site (21 in Si or Ge), this method was 0.17 eV off on average, or 13% of the gap (32% at worst), and mostly too high, where guessing mid-gap is 25% off. Any that it didn't find in the gap (6) count as at its edge. That passed our mark. It gave no value for 2 more. The tests of the method as it's run here weren't blind: the calculation, and our rules for which values count, were refined after results on those cases had been seen, though nothing was fitted to them."}, "values": {"host_band_gap_eV": 8.08, "stable_charges": [4, 3, 2, 1, 0, -1, -2], "transition_levels": [{"charges": "+4/+3", "above_valence_band_eV": 0.53, "below_conduction_band_eV": 7.55}, {"charges": "+3/+2", "above_valence_band_eV": 2.13, "below_conduction_band_eV": 5.95}, {"charges": "+2/+1", "above_valence_band_eV": 3.29, "below_conduction_band_eV": 4.79}, {"charges": "+1/0", "above_valence_band_eV": 5.07, "below_conduction_band_eV": 3.01}, {"charges": "0/-1", "above_valence_band_eV": 5.75, "below_conduction_band_eV": 2.33}, {"charges": "-1/-2", "above_valence_band_eV": 7.1, "below_conduction_band_eV": 0.98}], "capture_of_a_carrier": {"charge_before": 2, "captures": "electron", "zero_phonon_line_eV": 4.79, "relaxation_energy_eV": 1.97, "mean_phonon_energy_meV": 60, "huang_rhys_factor": 33.0, "classical_barrier_to_nonradiative_capture_eV": 1.01, "emission_peak_if_radiative_eV": 2.82, "emission_width_at_300_K_eV": 0.89}}}}, "agreement": "The functionals r²SCAN, HSE06 and DD-RSH-CAM agree that this defect can turn positive (a donor level) or negative (an acceptor level), but not on its charges: in r²SCAN and DD-RSH-CAM it is stable at a charge of +4, +3, +2, +1, 0, −1 and −2; in HSE06 at +3, +2, +1, 0, −1 and −2. A level counts here however deep it is, and needn't dope the crystal. Of the levels that can be compared, (0/−1) differs most: r²SCAN, HSE06 and DD-RSH-CAM put it 80%, 77% and 71% of the way up their gaps, and differ by 9% of the gap. These results aren't independent: the hybrids start from r²SCAN's structures and spins, or from each other's, and try no other charge, and r²SCAN takes HSE06's band edges. At a charge of +1 their spins differ, with a net moment of 1 μB in r²SCAN, 1 μB in HSE06 and 3 μB in DD-RSH-CAM. At a charge of 0 their spins differ, with a net moment of 0 μB in r²SCAN, 0 μB in HSE06 and 2 μB in DD-RSH-CAM.", "formation_energy_from_the_elements_in_mid_gap": {"about": "The guest comes from its element at 0 K, and any atom that it replaces returns to its own, so no compound limits their chemical potentials. The Fermi level is in the middle of HSE06's gap, and each method has its own lowest charge there. The elements have r²SCAN's structures and magnetic orders in each method, but for weak moments and moves worth under 0.05 eV, and any change that r²SCAN found in a larger supercell is added in each. Unless it's noted otherwise, the r²SCAN and rev-vdW-DF2 values are VASP's, shifted by our DFT code's difference from it on single points in r²SCAN. The HSE06 value comes from the same code and supercells as its levels, with no dispersion forces. The rev-vdW-DF2 value comes from single points in VASP on r²SCAN's structures and spins, at each charge within 0.5 eV of the lowest in r²SCAN. HSE06's and rev-vdW-DF2's formation energies haven't been checked against measurements. HSE06's value rests on elemental Re and Y, and a hybrid is poorly suited to a metal with partly filled d bands.", "r²SCAN": {"program": "VASP, shifted towards our DFT code", "charge": 1, "energy_eV": 9.05}, "HSE06": {"program": "our DFT code", "charge": 1, "energy_eV": 8.98, "by_charge_with_fermi_level_at_valence_band_top_eV": {"+3": 1.98, "+2": 3.27, "+1": 5.84, "0": 9.79, "−1": 14.61, "−2": 20.39}}, "rev-vdW-DF2": {"program": "VASP, shifted towards our DFT code", "charge": 1, "energy_eV": 8.83}, "agreement": {"on_the_sign": "they agree", "spread_eV": 0.22, "spread_as_percent_of_the_mean_size": 2}}, "explaining_quantities": {"about": "These are for the first supercell, and the charges that came out stable, except those whose energy is only an estimate. Each functional relaxes from the last one's structure, and stops once it's predicted to gain under 8 meV more (16 in r²SCAN, after its first step), so distances may be a few hundredths of an Å off its own minimum, or still the last one's. One k-point can split bonds that should be equal, by as much as 6% for a soft centre in a narrow gap, and so a splitting of that size doesn't show a real distortion. A guest's move off its site may be false too. Orbitals are Kohn–Sham ones at the supercell's one k-point, which misses the band edges, and count from that functional's own valence-band top with no correction for the cell's charge, so they aren't transition levels. The nearest atoms needn't all be bonded.", "host_band_edges_on_r²SCAN's_structure_with_the_mean_potentials_aligned": {"r²SCAN": {"valence_band_top_eV": 0.0, "conduction_band_bottom_eV": 5.12}, "HSE06": {"valence_band_top_eV": -0.83, "conduction_band_bottom_eV": 5.42}}, "host_static_permittivity_in_r²SCAN_principal_values": [11.2, 11.2, 11.2], "r²SCAN": {"moments_and_shares": "within VASP's atomic spheres", "nearest_atoms_of_the_replaced_atom_Å": {"O": [2.31, 2.31, 2.31, 2.31, 2.44, 2.44, 2.44, 2.44]}, "by_charge": {"+4": {"nearest_atoms_Å": {"O": [2.02, 2.02, 2.03, 2.03, 2.1, 2.1, 2.14, 2.15]}, "guest_off_its_site_Å": 0.01, "largest_move_of_a_host_atom_Å": 0.38, "the_cell's_moment_μB": 0, "highest_filled_orbital": {"eV": -0.19, "percent_on_the_guest": 1}, "lowest_empty_orbital": {"eV": 0.42, "percent_on_the_guest": 61}}, "+3": {"nearest_atoms_Å": {"O": [2.05, 2.05, 2.05, 2.05, 2.17, 2.17, 2.19, 2.19]}, "guest_off_its_site_Å": 0.0, "largest_move_of_a_host_atom_Å": 0.3, "the_cell's_moment_μB": 1, "moment_on_the_guest_μB": 0.89, "highest_filled_orbital": {"eV": 0.17, "percent_on_the_guest": 54}, "lowest_empty_orbital": {"eV": 1.67, "percent_on_the_guest": 62}}, "+2": {"no_atom_moved_in_this_functional": true, "nearest_atoms_Å": {"O": [2.12, 2.12, 2.12, 2.12, 2.23, 2.23, 2.24, 2.23]}, "guest_off_its_site_Å": 0.0, "largest_move_of_a_host_atom_Å": 0.21, "the_cell's_moment_μB": 2, "moment_on_the_guest_μB": 1.69, "highest_filled_orbital": {"eV": 0.98, "percent_on_the_guest": 59}, "lowest_empty_orbital": {"eV": 2.36, "percent_on_the_guest": 83}}, "+1": {"is_settled": false, "nearest_atoms_Å": {"O": [2.17, 2.17, 2.18, 2.18, 2.3, 2.3, 2.3, 2.3]}, "guest_off_its_site_Å": 0.0, "largest_move_of_a_host_atom_Å": 0.15, "the_cell's_moment_μB": 1, "moment_on_the_guest_μB": 0.85, "highest_filled_orbital": {"eV": 2.31, "percent_on_the_guest": 83}, "lowest_empty_orbital": {"eV": 3.38, "percent_on_the_guest": 81}}, "0": {"is_settled": false, "nearest_atoms_Å": {"O": [2.25, 2.26, 2.26, 2.26, 2.35, 2.36, 2.36, 2.36]}, "guest_off_its_site_Å": 0.01, "largest_move_of_a_host_atom_Å": 0.1, "the_cell's_moment_μB": 0, "highest_filled_orbital": {"eV": 3.24, "percent_on_the_guest": 83}, "lowest_empty_orbital": {"eV": 5.03, "percent_on_the_guest": 81}}, "-1": {"nearest_atoms_Å": {"O": [2.04, 2.05, 2.09, 2.09, 2.98, 2.98], "Al": [2.98], "Y": [2.98]}, "guest_off_its_site_Å": 0.82, "largest_move_of_a_host_atom_Å": 0.16, "the_cell's_moment_μB": 3, "moment_on_the_guest_μB": 2.61, "highest_filled_orbital": {"eV": 3.01, "percent_on_the_guest": 68}, "lowest_empty_orbital": {"eV": 4.8, "percent_on_the_guest": 84}}, "-2": {"nearest_atoms_Å": {"O": [2.08, 2.08, 2.12, 2.12], "Y": [2.8, 2.81], "Al": [2.93, 2.93]}, "guest_off_its_site_Å": 1.01, "largest_move_of_a_host_atom_Å": 0.19, "the_cell's_moment_μB": 2, "moment_on_the_guest_μB": 1.81, "highest_filled_orbital": {"eV": 4.19, "percent_on_the_guest": 74}, "lowest_empty_orbital": {"eV": 5.36, "percent_on_the_guest": 75}}}}, "HSE06": {"moments_and_shares": "Hirshfeld's and Voronoi's, in our DFT code", "nearest_atoms_of_the_replaced_atom_Å": {"O": [2.3, 2.3, 2.31, 2.31, 2.44, 2.44, 2.44, 2.44]}, "by_charge": {"+3": {"nearest_atoms_Å": {"O": [2.02, 2.03, 2.03, 2.03, 2.15, 2.15, 2.17, 2.17]}, "guest_off_its_site_Å": 0.0, "largest_move_of_a_host_atom_Å": 0.32, "the_cell's_moment_μB": 1, "moment_on_the_guest_μB": 0.83, "highest_filled_orbital": {"eV": 0.21, "percent_on_the_guest": 43}, "lowest_empty_orbital": {"eV": 3.15, "percent_on_the_guest": 53}}, "+2": {"nearest_atoms_Å": {"O": [2.1, 2.1, 2.1, 2.1, 2.22, 2.22, 2.22, 2.22]}, "guest_off_its_site_Å": 0.0, "largest_move_of_a_host_atom_Å": 0.23, "the_cell's_moment_μB": 2, "moment_on_the_guest_μB": 1.61, "highest_filled_orbital": {"eV": 1.12, "percent_on_the_guest": 47}, "lowest_empty_orbital": {"eV": 3.78, "percent_on_the_guest": 69}}, "+1": {"nearest_atoms_Å": {"O": [2.15, 2.15, 2.15, 2.15, 2.28, 2.28, 2.28, 2.28]}, "guest_off_its_site_Å": 0.0, "largest_move_of_a_host_atom_Å": 0.17, "the_cell's_moment_μB": 1, "moment_on_the_guest_μB": 0.8, "highest_filled_orbital": {"eV": 2.37, "percent_on_the_guest": 70}, "lowest_empty_orbital": {"eV": 4.91, "percent_on_the_guest": 69}}, "0": {"nearest_atoms_Å": {"O": [2.23, 2.23, 2.23, 2.24, 2.35, 2.35, 2.35, 2.35]}, "guest_off_its_site_Å": 0.0, "largest_move_of_a_host_atom_Å": 0.11, "the_cell's_moment_μB": 0, "highest_filled_orbital": {"eV": 3.39, "percent_on_the_guest": 70}, "lowest_empty_orbital": {"eV": 6.55, "percent_on_the_guest": 16}}, "-1": {"nearest_atoms_Å": {"O": [2.03, 2.03, 2.07, 2.07], "Y": [2.97, 2.97], "Al": [2.98, 2.98]}, "guest_off_its_site_Å": 0.84, "largest_move_of_a_host_atom_Å": 0.17, "the_cell's_moment_μB": 3, "moment_on_the_guest_μB": 2.47, "highest_filled_orbital": {"eV": 3.42, "percent_on_the_guest": 58}, "lowest_empty_orbital": {"eV": 6.33, "percent_on_the_guest": 57}}, "-2": {"nearest_atoms_Å": {"O": [2.07, 2.07, 2.11, 2.11], "Y": [2.78, 2.78], "Al": [2.92, 2.92]}, "guest_off_its_site_Å": 1.03, "largest_move_of_a_host_atom_Å": 0.2, "the_cell's_moment_μB": 2, "moment_on_the_guest_μB": 1.7, "highest_filled_orbital": {"eV": 4.49, "percent_on_the_guest": 66}, "lowest_empty_orbital": {"eV": 6.61, "percent_on_the_guest": 1}}}}, "DD-RSH-CAM": {"moments_and_shares": "Hirshfeld's and Voronoi's, in our DFT code", "nearest_atoms_of_the_replaced_atom_Å": {"O": [2.3, 2.3, 2.3, 2.3, 2.46, 2.46, 2.46, 2.46]}, "by_charge": {"+4": {"nearest_atoms_Å": {"O": [1.99, 1.99, 1.99, 2.0, 2.02, 2.02, 2.1, 2.1]}, "guest_off_its_site_Å": 0.02, "largest_move_of_a_host_atom_Å": 0.49, "the_cell's_moment_μB": 0, "highest_filled_orbital": {"eV": -0.19, "percent_on_the_guest": 0}, "lowest_empty_orbital": {"eV": 3.34, "percent_on_the_guest": 59}}, "+3": {"nearest_atoms_Å": {"O": [2.02, 2.02, 2.02, 2.02, 2.15, 2.15, 2.16, 2.16]}, "guest_off_its_site_Å": 0.0, "largest_move_of_a_host_atom_Å": 0.34, "the_cell's_moment_μB": 1, "moment_on_the_guest_μB": 0.91, "highest_filled_orbital": {"eV": 0.07, "percent_on_the_guest": 34}, "lowest_empty_orbital": {"eV": 4.93, "percent_on_the_guest": 53}}, "+2": {"nearest_atoms_Å": {"O": [2.1, 2.1, 2.1, 2.1, 2.23, 2.23, 2.23, 2.23]}, "guest_off_its_site_Å": 0.0, "largest_move_of_a_host_atom_Å": 0.23, "the_cell's_moment_μB": 2, "moment_on_the_guest_μB": 1.68, "highest_filled_orbital": {"eV": 1.01, "percent_on_the_guest": 40}, "lowest_empty_orbital": {"eV": 5.74, "percent_on_the_guest": 70}}, "+1": {"nearest_atoms_Å": {"O": [2.05, 2.05, 2.15, 2.15, 2.2, 2.2, 2.66, 2.67]}, "guest_off_its_site_Å": 0.06, "largest_move_of_a_host_atom_Å": 0.27, "the_cell's_moment_μB": 3, "moment_on_the_guest_μB": 2.5, "highest_filled_orbital": {"eV": 1.58, "percent_on_the_guest": 52}, "lowest_empty_orbital": {"eV": 6.86, "percent_on_the_guest": 67}}, "0": {"nearest_atoms_Å": {"O": [2.13, 2.13, 2.23, 2.23, 2.28, 2.28, 2.69, 2.69]}, "guest_off_its_site_Å": 0.06, "largest_move_of_a_host_atom_Å": 0.22, "the_cell's_moment_μB": 2, "moment_on_the_guest_μB": 1.7, "highest_filled_orbital": {"eV": 3.57, "percent_on_the_guest": 73}, "lowest_empty_orbital": {"eV": 8.02, "percent_on_the_guest": 68}}, "-1": {"nearest_atoms_Å": {"O": [2.02, 2.02, 2.07, 2.07], "Y": [2.96, 2.97], "Al": [2.97, 2.97]}, "guest_off_its_site_Å": 0.86, "largest_move_of_a_host_atom_Å": 0.19, "the_cell's_moment_μB": 3, "moment_on_the_guest_μB": 2.53, "highest_filled_orbital": {"eV": 3.96, "percent_on_the_guest": 60}, "lowest_empty_orbital": {"eV": 8.36, "percent_on_the_guest": 22}}, "-2": {"nearest_atoms_Å": {"O": [2.06, 2.06, 2.11, 2.11], "Y": [2.78, 2.78], "Al": [2.91, 2.91]}, "guest_off_its_site_Å": 1.04, "largest_move_of_a_host_atom_Å": 0.21, "the_cell's_moment_μB": 2, "moment_on_the_guest_μB": 1.75, "highest_filled_orbital": {"eV": 4.92, "percent_on_the_guest": 67}, "lowest_empty_orbital": {"eV": 8.42, "percent_on_the_guest": 0}}}}}, "structure": {"host": {"relaxed_in": "r²SCAN", "relaxed_by": "our DFT code", "cell": {"a": 12.01}, "sites": [["Y", "24c", 0.125, 0, 0.25], ["Al", "16a", 0, 0, 0], ["Al", "24d", 0.375, 0, 0.25], ["O", "96h", 0.0307, 0.0504, 0.649]], "starting_structure": "a measured one from the Crystallography Open Database"}, "defect_in_r²SCAN": {"supercell_vectors_Å": [[6.005, 6.005, -6.005], [6.005, 6.005, 6.005], [6.005, -6.005, -6.005]], "the_16_nearest_atoms_from_the_guest_by_charge_Å": {"+4": [["O", 1.63, 1.13, -0.41], ["O", 1.64, -1.12, 0.4], ["O", -1.63, 0.42, -1.12], ["O", -1.64, -0.39, 1.13], ["O", -0.41, -2.04, -0.33], ["O", 0.4, 0.33, 2.04], ["O", 0.39, -0.33, -2.08], ["O", -0.39, 2.09, 0.33], ["Al", 2.99, 0.0, 0.0], ["Al", -3.0, 0.01, 0.0], ["Al", 1.53, 3.05, 0.0], ["Al", -1.53, 0.01, -3.05], ["Al", 1.55, -3.05, 0.0], ["Al", -1.55, 0.0, 3.05], ["Al", -1.54, -2.92, -1.51], ["Al", 1.54, 1.51, 2.93]], "+3": [["O", 1.65, 1.13, -0.45], ["O", 1.66, -1.12, 0.45], ["O", -1.66, 0.45, -1.12], ["O", -1.66, -0.44, 1.12], ["O", -0.37, -2.11, -0.36], ["O", 0.36, 0.36, 2.11], ["O", 0.35, -0.35, -2.13], ["O", -0.36, 2.13, 0.35], ["Al", 2.99, 0.0, 0.0], ["Al", -2.99, 0.0, 0.0], ["Al", 1.52, -3.03, 0.0], ["Al", 1.51, 3.04, 0.0], ["Al", -1.52, 0.0, -3.04], ["Al", -1.52, 0.01, 3.03], ["Al", 1.53, 1.51, 2.93], ["Al", -1.53, -2.93, -1.51]], "+2": [["O", -1.71, -0.59, 1.11], ["O", -1.71, 0.58, -1.11], ["O", 1.71, 1.11, -0.58], ["O", 1.71, -1.11, 0.58], ["O", -0.27, 2.19, 0.37], ["O", -0.27, -2.19, -0.37], ["O", 0.28, -0.37, -2.19], ["O", 0.28, 0.37, 2.19], ["Al", -2.98, 0.0, 0.0], ["Al", 2.99, 0.0, 0.0], ["Al", -1.51, 0.0, -3.0], ["Al", -1.51, 0.0, 3.0], ["Al", 1.51, 3.0, 0.0], ["Al", 1.51, -3.0, 0.0], ["Al", -1.5, 2.94, 1.5], ["Al", -1.5, -2.94, -1.5]], "+1, not settled": [["O", 1.75, 1.13, -0.6], ["O", 1.75, -1.13, 0.6], ["O", -1.76, -0.6, 1.13], ["O", -1.76, 0.6, -1.13], ["O", 0.27, -0.39, -2.25], ["O", 0.27, 0.39, 2.25], ["O", -0.28, -2.25, -0.38], ["O", -0.28, 2.25, 0.38], ["Al", 2.98, 0.0, 0.0], ["Al", -2.98, 0.0, 0.0], ["Al", 1.49, 2.99, 0.0], ["Al", 1.49, -2.99, 0.0], ["Al", -1.5, 0.0, -2.99], ["Al", -1.5, 0.0, 2.99], ["Al", 1.49, 1.5, 2.95], ["Al", 1.49, -1.5, -2.95]], "0, not settled": [["O", 1.82, 1.15, -0.66], ["O", -1.82, 0.66, -1.15], ["O", 1.81, -1.16, 0.67], ["O", -1.82, -0.67, 1.16], ["O", 0.24, -0.39, -2.31], ["O", -0.25, 2.31, 0.39], ["O", -0.25, -2.32, -0.39], ["O", 0.24, 0.39, 2.32], ["Al", 2.97, 0.0, 0.0], ["Al", -2.98, 0.0, 0.0], ["Al", 1.5, 2.97, 0.0], ["Al", -1.5, 0.0, -2.97], ["Al", 1.5, -2.98, 0.01], ["Al", -1.5, -0.01, 2.98], ["Al", 1.48, -1.5, -2.95], ["Al", 1.48, 1.5, 2.96]], "-1": [["O", 1.94, 0.65, 0.01], ["O", -1.94, -0.01, -0.66], ["O", -0.24, 1.81, 1.01], ["O", 0.23, -1.01, -1.81], ["O", 1.95, -1.88, 1.24], ["O", -1.96, -1.24, 1.88], ["Al", 1.55, 2.48, 0.6], ["Y", 1.44, 0.95, -2.43], ["Y", -1.45, 2.43, -0.95], ["Al", -1.56, -0.6, -2.48], ["Al", 2.98, -0.64, 0.62], ["Al", -2.99, -0.62, 0.64], ["O", 0.28, -0.19, 3.14], ["O", -0.28, -3.14, 0.19], ["O", 0.94, 2.86, -1.18], ["O", -0.95, 1.18, -2.86]], "-2": [["O", 1.99, 0.58, 0.17], ["O", -1.99, -0.17, -0.58], ["O", 0.2, -1.17, -1.76], ["O", -0.2, 1.76, 1.17], ["Y", 1.44, 0.81, -2.26], ["Y", -1.44, 2.27, -0.82], ["Al", 1.56, 2.37, 0.74], ["Al", -1.57, -0.74, -2.37], ["O", 0.96, 2.77, -1.03], ["O", -0.96, 1.03, -2.77], ["Al", 2.96, -0.76, 0.76], ["Al", -2.96, -0.76, 0.76], ["O", 2.0, -2.04, 1.4], ["O", -2.0, -1.4, 2.04], ["O", -0.29, -3.28, 0.33], ["O", 0.28, -0.33, 3.28]]}}}, "notes": {"on all the methods": ["Charges from +4 to −4 were calculated, in a supercell of 80 atoms whose images lie 10.4 Å apart. There, at one mean-value k-point, away from Γ, VASP relaxed 112 defect structures with PBEsol, and then, with r²SCAN, the best at each charge that the defect held. A relaxation stops, often at its first step in the second functional, once it is predicted to gain under 4 meV more in the first or 8 meV in the second (16 after its first step), and that gain is counted. One that runs out of steps may have up to 50 meV left. The size correction (after Kumagai and Oba) uses a static permittivity of 11.2. Of the structures in PBEsol, 56 began from random distortions, at charges of +4, +3, +2, +1, 0, −1, −2 and −3, and one of these came to no usable end. Where PBEsol left other forms near the best there, the lowest few were relaxed in r²SCAN too. Last, seven in PBEsol began from the best structure of a nearby charge. That stage found no clearly lower state that is counted. Since the first supercell's size can decide between close structures, one more of them, at a charge of +2, was relaxed in r²SCAN in a larger one too. No clearly lower state came of that.", "Only the nearest neighbours are listed, so longer bonds may be left out.", "Every value leaves out spin–orbit coupling, which in r²SCAN hardly changes the host's gap. It is strong in the 5d shell of Re, so any level or spin that involves that shell is less sure.", "The host was relaxed with its symmetry kept. On a coarser k-mesh that both codes took, VASP's gap with the supercell's PAW files differs from our DFT code's in HSE06 by +0.012 eV (+0.2%).", "DD-RSH-CAM's share of exact exchange comes from the electronic permittivity in r²SCAN, and wasn't made self-consistent. Fitted to the screening in the random-phase approximation on r²SCAN's bands, its inverse range is 1.45 Å⁻¹.", "The search can still miss a lower structure. In 91 settled defects of a random sample, twelve further random starting structures at each charge that they held lowered the least energy at some Fermi level by over 0.1 eV in 11, in r²SCAN's first supercell. The median of those falls was 0.4 eV (17% of the gap), and the largest 1.9 eV. Counting unstable charges too, 27 of 424 states fell by over 0.1 eV. This record's values include no such further random structures.", "To scale any error here, 0.1 eV is 1.6% of this crystal's gap in HSE06. The tests and other runs of ours that the methods' notes cite mostly used earlier builds of the programs."], "on r²SCAN": ["Aligned by the mean electrostatic potential, HSE06's valence-band top lies 0.83 eV below r²SCAN's, and its conduction-band bottom 0.31 eV above r²SCAN's, whose gap is 5.12 eV with the supercell's settings. Unless it is said below, a deep level stays put while those edges move, so its depth changes by that edge's shift.", "With r²SCAN, VASP also relaxed the states that are stable or nearly so in a larger supercell, of 160 atoms whose images lie 12.0 Å apart, and corrected them likewise. That changed their energies by −0.16 eV at +4, −0.10 eV at +3, −0.08 eV at +2, −0.05 eV at +1, −0.03 eV at 0, −0.03 eV at −1 and −0.09 eV at −2. The results include those changes, while the structures and the relaxation that follows a capture are the first cell's. Any other charge takes the change of the nearest one that was repeated. Counting from the valence-band top, the first cell alone gave (+3/+2) at 1.31 eV; (+2/+1) at 2.63 eV; (+1/0) at 3.94 eV; (0/−1) at 4.97 eV; (−1/−2) at 5.78 eV.", "At a charge of +4, it has 8 O at 2.02 to 2.15 Å, where Y had 8 O at 2.31 to 2.44 Å. At a charge of +3, with one unpaired electron and 90% of the atoms' spin on one Re, it has 8 O at 2.05 to 2.19 Å, where Y had 8 O at 2.31 to 2.44 Å. At a charge of +2, with two unpaired electrons and 87% of the atoms' spin on one Re, it has 8 O at 2.12 to 2.24 Å, where Y had 8 O at 2.31 to 2.44 Å. At a charge of +1, with one unpaired electron and 86% of the atoms' spin on one Re, it has 8 O at 2.17 to 2.30 Å, where Y had 8 O at 2.31 to 2.44 Å. At a charge of 0, it has 8 O at 2.25 to 2.36 Å, where Y had 8 O at 2.31 to 2.44 Å.", "At a charge of +2 the defect can capture an electron from the conduction-band bottom, which frees 3.60 eV. The atoms then move, by 1.2 amu^½ Å in mass-weighted distance, and give 0.83 eV to phonons, so the emission peaks at 2.77 eV. Of that relaxation, 0.44 eV is the correction for the cell's size, mostly for the ions' polarisation beyond it. The motion and its forces are only those within the cell. By the forces that set off that motion, the phonons' mean energy is 79 meV, and so the Huang–Rhys factor is 11. That makes the band 0.60 eV wide at half its height in the cold, and 0.63 eV at 300 K. The two states' parabolas cross 2.3 eV up, which is the classical barrier to capture without light. Any error in HSE06's gap passes into these energies. Stiff modes rule the phonons' mean energy, so the Huang–Rhys factor is a lower bound. This isn't the light of a transition within Re's own d or f shells, which wasn't calculated. The electron is taken from its band's edge, though by this method it first traps itself in this crystal, by perhaps 0.25 eV, which would lower the zero-phonon line by as much. In our tests of an earlier version of this method in GaN, emission peaks were 0.15 to 0.9 eV too low, or 4 to 26% of its gap.", "Where Re has a partly filled d or f shell, its levels are less sure, since r²SCAN misplaces such a shell. The spin isn't settled, since in the first supercell, with three unpaired electrons the charge of +1 lies only about 0.12 eV higher than with one; and with two unpaired electrons the charge of 0 lies only about 0.11 eV higher than with none. That near the valence-band top, and at so high a charge, (+4/+3) may not lie in the gap at all, given the error of the correction for the cell's size.", "With the Fermi level at the valence-band top, the formation energy is 28.30 eV at a charge of −4. By these runs that charge is never stable, and in a larger cell the defect may not keep it.", "O₂ is taken as no richer than at 1000 K and 1 bar, and all else is at 0 K. With the Fermi level less than 1.55 eV above the valence-band top its energy is below zero, so it would form until it had pushed the Fermi level back.", "The size correction reaches 2.9 eV in the first supercell, so the energy at a charge of +4, +3 and −3 is less sure. The level (+4/+3) lies inside r²SCAN's own valence band, and would leave the gap if it moved with that edge to HSE06's. By this method, the last hole at a charge of +4 is bound hardly more deeply, if at all, than one that traps itself in the perfect crystal, which gains 0.66 eV with its self-interaction avoided. So it may belong or pass to the host, and that charge may not be stable. Its structure at a charge of −1 and −2 isn't described here, and may differ by bonds that are broken or made. HSE06 often makes so wide a gap too narrow, by a few tenths of an eV or, in the widest, by over 2 eV, so levels may lie further from one edge or both than is given, and one just inside the true gap may be missed. The edges' error also passes into the formation energies of charged states, and of those with a shallow or localised carrier.", "The chemical potentials rest on energies at 0 K in r²SCAN, by our DFT code, of the elements, the host and any competing phases, each relaxed within its symmetry and searched for lower magnetic states in small cells. Those phases were picked from lists of known and predicted crystals by earlier calculations and learned potentials' estimates, so one may have been missed. Unmeasured cells that seem to be only the host with a little of the guest weren't counted."], "on HSE06": ["Our DFT code then relaxed the perfect cell and 13 of the defect's structures in HSE06, on the same lattice. The perfect cell's atoms moved by up to 0.01 Å, which gained 0.02 eV, and the defect's structures were given the same moves beforehand. The valence-band top and the gap of 6.28 eV are HSE06's by our DFT code for the crystal's own cell, whose atoms were relaxed likewise, but on a k-mesh and with its symmetry kept. That widened the gap by 0.03 eV.", "At each structure's end our DFT code searched for a lower electronic state, with the net spin free. The atoms were held in that search, so it can miss a state that is lower only once they have moved. For the states that count it found none more than 0.03 eV lower.", "At a charge of +1 the defect was also relaxed from the structure and spin that it has in DD-RSH-CAM, which gave no clearly lower state that it holds tightly. At a charge of 0 the defect was also relaxed from the structure and spin that it has in DD-RSH-CAM, which gave no clearly lower state that it holds tightly.", "With r²SCAN, VASP also relaxed the states that are stable or nearly so in a larger supercell, of 160 atoms whose images lie 12.0 Å apart, and corrected them likewise. That changed their energies by −0.16 eV at +4, −0.10 eV at +3, −0.08 eV at +2, −0.05 eV at +1, −0.03 eV at 0, −0.03 eV at −1 and −0.09 eV at −2. HSE06 wasn't run in that cell, and its energies at those charges are given the same changes. Any other charge takes the change of the nearest one that was repeated.", "As the Fermi level rises through the gap, the defect's charge goes from +3 to +2, then +1, then 0, then −1, then −2. (+3/+2) lies 1.29 eV above the valence-band top and 4.99 eV below the conduction-band bottom. (+2/+1) lies 2.56 eV above the valence-band top and 3.72 eV below the conduction-band bottom. (+1/0) lies 3.95 eV above the valence-band top and 2.33 eV below the conduction-band bottom. (0/−1) lies 4.82 eV above the valence-band top and 1.47 eV below the conduction-band bottom. (−1/−2) lies 5.78 eV above the valence-band top and 0.50 eV below the conduction-band bottom.", "Counting from the valence-band top, the study from r²SCAN's energies, in HSE06's gap of 6.25 eV on r²SCAN's structure, has (+4/+3) at 0.06 eV; (+3/+2) at 1.33 eV; (+2/+1) at 2.65 eV; (+1/0) at 3.96 eV; (0/−1) at 4.97 eV; (−1/−2) at 5.73 eV.", "At a charge of +3, with one unpaired electron and 83% of the atoms' spin on one Re, it has 8 O at 2.02 to 2.17 Å, where Y had 8 O at 2.30 to 2.44 Å. At a charge of +2, with two unpaired electrons and 81% of the atoms' spin on one Re, it has 8 O at 2.10 to 2.22 Å, where Y had 8 O at 2.30 to 2.44 Å. At a charge of +1, with one unpaired electron and 81% of the atoms' spin on one Re, it has 8 O at 2.15 to 2.28 Å, where Y had 8 O at 2.30 to 2.44 Å. At a charge of 0, it has 8 O at 2.23 to 2.35 Å, where Y had 8 O at 2.30 to 2.44 Å. At a charge of −1, with three unpaired electrons and 82% of the atoms' spin on one Re, it has 4 O at 2.03 to 2.07 Å, where Y had 8 O at 2.30 to 2.44 Å (of which 4 O are now 3.00 to 3.18 Å away), and lies 0.8 Å off the site.", "The defect's own relaxation in HSE06 gained 0.08 eV at +4, 0.03 eV at +3, 0.02 eV at +2, 0.02 eV at +1, 0.01 eV at 0, 0.01 eV at −1, 0.02 eV at −2, 0.02 eV at −3 and 0.02 eV at −4.", "At a charge of +2 the defect can capture an electron from the conduction-band bottom, which frees 3.72 eV. The atoms then move, by 1.1 amu^½ Å in mass-weighted distance, and give 0.88 eV to phonons, so the emission peaks at 2.84 eV. Of that relaxation, 0.44 eV is the correction for the cell's size, mostly for the ions' polarisation beyond it. The motion and its forces are only those within the cell. By the forces that set off that motion, the phonons' mean energy is 81 meV, and so the Huang–Rhys factor is 11. That makes the band 0.63 eV wide at half its height in the cold, and 0.66 eV at 300 K. The two states' parabolas cross 2.3 eV up, which is the classical barrier to capture without light. Any error in HSE06's gap passes into these energies. Stiff modes rule the phonons' mean energy, so the Huang–Rhys factor is a lower bound. This isn't the light of a transition within Re's own d or f shells, which wasn't calculated. This hybrid's light, as it's calculated here, wasn't checked against measurement.", "Where Re has a partly filled d or f shell, its levels are less sure, since its starting structures and spins come from semilocal functionals, and a hybrid too can misplace such a shell.", "HSE06 often makes so wide a gap too narrow, by a few tenths of an eV or, in the widest, by over 2 eV, so levels may lie further from one edge or both than is given, and one just inside the true gap may be missed."], "on DD-RSH-CAM": ["Our DFT code then relaxed the perfect cell and eleven of the defect's structures in DD-RSH-CAM, on the same lattice. The perfect cell's atoms moved by up to 0.02 Å, which gained 0.08 eV, and the defect's structures were given the same moves beforehand. The valence-band top and the gap of 8.08 eV are DD-RSH-CAM's by our DFT code for the crystal's own cell, whose atoms were relaxed likewise, but on a k-mesh and with its symmetry kept. That widened the gap by 0.01 eV. DD-RSH-CAM's share of exact exchange falls from 100% at short range to 29% at long range, which is the inverse of the crystal's electronic permittivity, and is half way between at 0.3 Å.", "At each structure's end our DFT code searched for a lower electronic state, with the net spin free. The atoms were held in that search, so it can miss a state that is lower only once they have moved. For the states that count it found none more than 0.03 eV lower.", "With r²SCAN, VASP also relaxed the states that are stable or nearly so in a larger supercell, of 160 atoms whose images lie 12.0 Å apart, and corrected them likewise. That changed their energies by −0.16 eV at +4, −0.10 eV at +3, −0.08 eV at +2, −0.05 eV at +1, −0.03 eV at 0, −0.03 eV at −1 and −0.09 eV at −2. DD-RSH-CAM wasn't run in that cell, and its energies at those charges are given the same changes. Any other charge takes the change of the nearest one that was repeated.", "As the Fermi level rises through the gap, the defect's charge goes from +4 to +3, then +2, then +1, then 0, then −1, then −2. (+4/+3) lies 0.53 eV above the valence-band top and 7.55 eV below the conduction-band bottom. (+3/+2) lies 2.13 eV above the valence-band top and 5.95 eV below the conduction-band bottom. (+2/+1) lies 3.29 eV above the valence-band top and 4.79 eV below the conduction-band bottom. (+1/0) lies 5.07 eV above the valence-band top and 3.01 eV below the conduction-band bottom. (0/−1) lies 5.75 eV above the valence-band top and 2.33 eV below the conduction-band bottom. (−1/−2) lies 7.10 eV above the valence-band top and 0.98 eV below the conduction-band bottom.", "Counting from the valence-band top, the study from r²SCAN's energies, in HSE06's gap of 6.3 eV, has (+4/+3) at 0.06 eV; (+3/+2) at 1.33 eV; (+2/+1) at 2.65 eV; (+1/0) at 3.96 eV; (0/−1) at 4.97 eV; (−1/−2) at 5.73 eV. That puts (+4/+3) 6.20 eV, (+3/+2) 4.93 eV, (+2/+1) 3.60 eV, (+1/0) 2.30 eV, (0/−1) 1.28 eV and (−1/−2) 0.53 eV below HSE06's conduction-band bottom.", "At a charge of +4, it has 8 O at 1.99 to 2.10 Å, where Y had 8 O at 2.30 to 2.46 Å. At a charge of +3, with one unpaired electron and 91% of the atoms' spin on one Re, it has 8 O at 2.02 to 2.16 Å, where Y had 8 O at 2.30 to 2.46 Å. At a charge of +2, with two unpaired electrons and 84% of the atoms' spin on one Re, it has 8 O at 2.10 to 2.23 Å, where Y had 8 O at 2.30 to 2.46 Å. At a charge of +1, with three unpaired electrons and 83% of the atoms' spin on one Re, it has 6 O at 2.05 to 2.20 Å, where Y had 8 O at 2.30 to 2.46 Å (of which 2 O are now 2.66 Å away). At a charge of 0, with two unpaired electrons and 85% of the atoms' spin on one Re, it has 6 O at 2.13 to 2.28 Å, where Y had 8 O at 2.30 to 2.46 Å (of which 2 O are now 2.69 Å away).", "The defect's own relaxation in DD-RSH-CAM gained 0.27 eV at +4, 0.10 eV at +3, 0.05 eV at +2, 0.03 eV at +1, 0.02 eV at 0, 0.04 eV at −1, 0.04 eV at −2, 0.04 eV at −3 and 0.07 eV at −4.", "At a charge of +2 the defect can capture an electron from the conduction-band bottom, which frees 4.79 eV. The atoms then move, by 3.3 amu^½ Å in mass-weighted distance, and give 1.97 eV to phonons, so the emission peaks at 2.82 eV. Of that relaxation, 0.41 eV is the correction for the cell's size, mostly for the ions' polarisation beyond it. The motion and its forces are only those within the cell. By the forces that set off that motion, the phonons' mean energy is 60 meV, and so the Huang–Rhys factor is 33. That makes the band 0.81 eV wide at half its height in the cold, and 0.89 eV at 300 K. The two states' parabolas cross 1.0 eV up, which is the classical barrier to capture without light. Any error in DD-RSH-CAM's gap passes into these energies. Stiff modes rule the phonons' mean energy, so the Huang–Rhys factor is a lower bound. This isn't the light of a transition within Re's own d or f shells, which wasn't calculated. This hybrid's light, as it's calculated here, wasn't checked against measurement.", "Where Re has a partly filled d or f shell, its levels are less sure, since its starting structures and spins come from semilocal functionals, and a hybrid too can misplace such a shell.", "In the study in r²SCAN, the last hole at a charge of +4 is bound hardly more deeply, if at all, than one that traps itself in the perfect crystal, which gains 0.66 eV with its self-interaction avoided. So it may belong or pass to the host, and that charge may not be stable. In our tests on oxides of Zn, Cd or main-group metals, DD-RSH-CAM's gap was usually wider than the measured one, in nine of them by 0.7 eV on average. So this gap may be too wide, and levels may lie nearer one edge or both than is given."]}, "run_times": ["HSE06 single point, with a search for lower states, in our DFT code, 2 runs (80 atoms): 205 to 616 s each on 8 vCPUs (AMD EPYC, Intel Xeon).", "HSE06 relaxation, with a search for lower states, in our DFT code, 14 runs (80 atoms): 130 to 3,070 s each on 8 vCPUs (AMD EPYC, Intel Xeon).", "HSE06 band edges of the host in our DFT code (80 atoms): 66 s on 16 vCPUs (AMD EPYC).", "HSE06 relaxation of the host's own cell in our DFT code (80 atoms): 94 s on 8 vCPUs (AMD EPYC).", "HSE06 band edges of the host in our DFT code (80 atoms): 434 s on 8 vCPUs (Intel Xeon).", "DD-RSH-CAM single point, with a search for lower states, in our DFT code, 2 runs (80 atoms): 325 to 3,387 s each on 8 vCPUs (AMD EPYC, Intel Xeon).", "DD-RSH-CAM relaxation, with a search for lower states, in our DFT code, 13 runs (80 atoms): 237 to 5,784 s each on 8 vCPUs (AMD EPYC, Intel Xeon).", "DD-RSH-CAM band edges of the host in our DFT code (80 atoms): 80 s on 16 vCPUs (AMD EPYC).", "DD-RSH-CAM relaxation of the host's own cell in our DFT code (80 atoms): 570 s on 8 vCPUs (Intel Xeon).", "DD-RSH-CAM band edges of the host in our DFT code (80 atoms): 540 s on 8 vCPUs (Intel Xeon).", "HSE06 single point of a reference in our DFT code, 2 runs (2 atoms): 32 to 48 s each on 8 vCPUs (AMD EPYC).", "r²SCAN single point, with a search for lower states, in our DFT code, 8 runs (80 atoms): 44 to 274 s each on 8 vCPUs (AMD EPYC, Intel Xeon).", "r²SCAN single point of a reference in our DFT code, 2 runs (2 atoms): 6 to 11 s each on 8 vCPUs (AMD EPYC, Intel Xeon).", "G₀W₀ of the host in our DFT code (80 atoms): 156 s on 16 vCPUs (Intel Xeon).", "G₀W₀ of a doped supercell in our DFT code, 2 runs (80 atoms): 68 to 69 s each on 16 vCPUs (Intel Xeon)."]}